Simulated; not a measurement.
{"series": "on several surfaces: WCl₅ binds at X–H and loses Cl as HCl", "what_changes": "the surface", "about": "These values are gathered from the members' own records, and the series may have further members that aren't given here. A pair of members is compared in the methods that have both. The methods disagree on it if two put it in opposite orders, each by more than any stated margin, and it's otherwise too close to tell if one is within that margin. Signs are counted likewise. A percentage is null where the mean size is within the margin. Agreement between methods doesn't show that they're right.", "quantities": [{"quantity": "the adsorption energy, in eV", "methods_and_checks": [{"for": ["Si(100)-(2×1), with one H on each dimer atom"], "about": "Plane-wave PAW DFT on slabs in VASP 6.6.1, with no zero-point terms. A learned potential proposed the structures, r²SCAN+rVV10 converged them, and any other method is a single point on those. This sort of step hasn't been checked against measurements. Where 17 of our saddles' energies from the gas were set against experiments, mostly for small molecules on silicon and metals, r²SCAN+rVV10 was off by 0.38 eV on average (70% of their mean size), and too low in 16. On the same structures the error was 0.30 eV (55%) in rev-vdW-DF2, 0.28 eV (51%) in RPBE. These checks, and any counts of repeated searches, are from calculations in our DFT code, another code. On our DFT code's structures for 81 cases, VASP's barriers and energies differed from that code's by a mean 0.016 eV in r²SCAN+rVV10 (1.4% of their mean size), by 0.009 eV or less in HSE06-D3(BJ) and RPBE (under 1%), and by 0.031 eV in rev-vdW-DF2 (3%). In the 38 quickest of 64 cases that were repeated whole, r²SCAN+rVV10's values differed by a median 0.013 eV (1%). But three of those searches ended with another path or site, and had values up to fourfold, or 1.5 eV, apart. RPBE has no dispersion term, so can put a state that dispersion binds, as it does a large adsorbed molecule, far too high. The methods' agreement is therefore also counted without it. A value “on a cluster” is a hybrid's on the slab, corrected to the named method on a cluster that is cut from it, and so isn't independent of that hybrid's."}, {"for": ["amorphous InGaZnO₄ with 6.9 OH per nm²"], "about": "Plane-wave PAW DFT on slabs in VASP 6.6.1, with no zero-point terms. A learned potential proposed the structures, r²SCAN+rVV10 converged them, and any other method is a single point on those. This sort of step missed our check against measurements. Against 4 measured apparent activation energies, of silanes with silica's OH and of water with Al–CH₃, with zero-point terms added, r²SCAN+rVV10 was off by 0.27 eV on average (31% of their mean size), and too low in 2. On the same structures the error was 0.26 eV (30%) in HSE06-D3(BJ), 0.28 eV (33%) in rev-vdW-DF2, 0.48 eV (56%) in RPBE. Of 5 differences over 0.3 eV between those cases, r²SCAN+rVV10 had the right sign in 3, and was off by 0.45 eV (55%) on average. One reference was measured in supercritical CO₂, and one is our slope through two measured rates. No barrier of a metal precursor, or on a nitride, was checked. As a rough test of energies, one molecule's ligand exchanges in r²SCAN+rVV10 released this share of a whole cycle's measured heat, which includes the film's condensation: 72% for Al₂O₃. These checks, and any counts of repeated searches, are from calculations in our DFT code, another code. On our DFT code's structures for 81 cases, VASP's barriers and energies differed from that code's by a mean 0.016 eV in r²SCAN+rVV10 (1.4% of their mean size), by 0.009 eV or less in HSE06-D3(BJ) and RPBE (under 1%), and by 0.031 eV in rev-vdW-DF2 (3%). In the 38 quickest of 64 cases that were repeated whole, r²SCAN+rVV10's values differed by a median 0.013 eV (1%). But three of those searches ended with another path or site, and had values up to fourfold, or 1.5 eV, apart. RPBE has no dispersion term, so can put a state that dispersion binds, as it does a large adsorbed molecule, far too high. The methods' agreement is therefore also counted without it."}], "members": [{"member": "Si(100)-(2×1), with one H on each dimer atom", "r²SCAN+rVV10": -0.79, "HSE06-D3(BJ)": -1.06, "rev-vdW-DF2": -0.81, "RPBE": 0.49, "ωB97M-V on a cluster": -0.96}, {"member": "amorphous InGaZnO₄ with 6.9 OH per nm²", "note": "Its own record lists a doubt. In its adsorbed state a bond of the surface's own has already changed. It lies at whichever site of one amorphous patch its own search chose, so a difference from another member can be that of their sites.", "r²SCAN+rVV10": -3.35, "HSE06-D3(BJ)": -3.49, "rev-vdW-DF2": -2.89, "RPBE": -1.22}], "agreement": {"margin": 0.03, "all methods but RPBE and ωB97M-V on a cluster": {"on_each_member's_sign": {"agree": 2, "disagree": 0}, "on_each_pair's_order": {"agree": 1, "disagree": 0}}, "all methods": {"on_each_member's_sign": {"agree": 1, "disagree": 1}, "on_each_pair's_order": {"agree": 1, "disagree": 0}}, "HSE06-D3(BJ) against r²SCAN+rVV10": {"on_each_member's_sign": {"agree": 2, "disagree": 0}, "on_each_pair's_order": {"agree": 1, "disagree": 0}, "mean_difference": -0.205, "mean_absolute_difference_as_percent_of_the_mean_size": 9.9, "mean_absolute_difference_in_changes_between_members_as_percent_of_their_mean_size": 5.1}, "rev-vdW-DF2 against r²SCAN+rVV10": {"on_each_member's_sign": {"agree": 2, "disagree": 0}, "on_each_pair's_order": {"agree": 1, "disagree": 0}, "mean_difference": 0.22, "mean_absolute_difference_as_percent_of_the_mean_size": 11.6, "mean_absolute_difference_in_changes_between_members_as_percent_of_their_mean_size": 18.8}, "RPBE against r²SCAN+rVV10": {"on_each_member's_sign": {"agree": 1, "disagree": 1}, "on_each_pair's_order": {"agree": 1, "disagree": 0}, "mean_difference": 1.71, "mean_absolute_difference_as_percent_of_the_mean_size": 82.4, "mean_absolute_difference_in_changes_between_members_as_percent_of_their_mean_size": 33.2}}}, {"quantity": "the reaction energy, in eV", "methods_and_checks": [{"for": ["Si(100)-(2×1), with one H on each dimer atom"], "about": "Plane-wave PAW DFT on slabs in VASP 6.6.1, with no zero-point terms. A learned potential proposed the structures, r²SCAN+rVV10 converged them, and any other method is a single point on those. This sort of step hasn't been checked against measurements. Where 17 of our saddles' energies from the gas were set against experiments, mostly for small molecules on silicon and metals, r²SCAN+rVV10 was off by 0.38 eV on average (70% of their mean size), and too low in 16. On the same structures the error was 0.30 eV (55%) in rev-vdW-DF2, 0.28 eV (51%) in RPBE. These checks, and any counts of repeated searches, are from calculations in our DFT code, another code. On our DFT code's structures for 81 cases, VASP's barriers and energies differed from that code's by a mean 0.016 eV in r²SCAN+rVV10 (1.4% of their mean size), by 0.009 eV or less in HSE06-D3(BJ) and RPBE (under 1%), and by 0.031 eV in rev-vdW-DF2 (3%). In the 38 quickest of 64 cases that were repeated whole, r²SCAN+rVV10's values differed by a median 0.013 eV (1%). But three of those searches ended with another path or site, and had values up to fourfold, or 1.5 eV, apart. RPBE has no dispersion term, so can put a state that dispersion binds, as it does a large adsorbed molecule, far too high. The methods' agreement is therefore also counted without it. A value “on a cluster” is a hybrid's on the slab, corrected to the named method on a cluster that is cut from it, and so isn't independent of that hybrid's."}, {"for": ["amorphous InGaZnO₄ with 6.9 OH per nm²"], "about": "Plane-wave PAW DFT on slabs in VASP 6.6.1, with no zero-point terms. A learned potential proposed the structures, r²SCAN+rVV10 converged them, and any other method is a single point on those. This sort of step missed our check against measurements. Against 4 measured apparent activation energies, of silanes with silica's OH and of water with Al–CH₃, with zero-point terms added, r²SCAN+rVV10 was off by 0.27 eV on average (31% of their mean size), and too low in 2. On the same structures the error was 0.26 eV (30%) in HSE06-D3(BJ), 0.28 eV (33%) in rev-vdW-DF2, 0.48 eV (56%) in RPBE. Of 5 differences over 0.3 eV between those cases, r²SCAN+rVV10 had the right sign in 3, and was off by 0.45 eV (55%) on average. One reference was measured in supercritical CO₂, and one is our slope through two measured rates. No barrier of a metal precursor, or on a nitride, was checked. As a rough test of energies, one molecule's ligand exchanges in r²SCAN+rVV10 released this share of a whole cycle's measured heat, which includes the film's condensation: 72% for Al₂O₃. These checks, and any counts of repeated searches, are from calculations in our DFT code, another code. On our DFT code's structures for 81 cases, VASP's barriers and energies differed from that code's by a mean 0.016 eV in r²SCAN+rVV10 (1.4% of their mean size), by 0.009 eV or less in HSE06-D3(BJ) and RPBE (under 1%), and by 0.031 eV in rev-vdW-DF2 (3%). In the 38 quickest of 64 cases that were repeated whole, r²SCAN+rVV10's values differed by a median 0.013 eV (1%). But three of those searches ended with another path or site, and had values up to fourfold, or 1.5 eV, apart. RPBE has no dispersion term, so can put a state that dispersion binds, as it does a large adsorbed molecule, far too high. The methods' agreement is therefore also counted without it."}], "members": [{"member": "Si(100)-(2×1), with one H on each dimer atom", "r²SCAN+rVV10": -0.11, "HSE06-D3(BJ)": -0.51, "rev-vdW-DF2": -0.18, "RPBE": 0.8, "ωB97M-V on a cluster": -0.43}, {"member": "amorphous InGaZnO₄ with 6.9 OH per nm²", "note": "Its own record lists a doubt. It lies at whichever site of one amorphous patch its own search chose, so a difference from another member can be that of their sites.", "r²SCAN+rVV10": -2.08, "HSE06-D3(BJ)": -2.32, "rev-vdW-DF2": -1.68, "RPBE": 0.01}], "agreement": {"margin": 0.03, "all methods but RPBE and ωB97M-V on a cluster": {"on_each_member's_sign": {"agree": 2, "disagree": 0}, "on_each_pair's_order": {"agree": 1, "disagree": 0}}, "all methods": {"on_each_member's_sign": {"agree": 0, "disagree": 1, "too_close_to_tell": 1}, "on_each_pair's_order": {"agree": 1, "disagree": 0}}, "HSE06-D3(BJ) against r²SCAN+rVV10": {"on_each_member's_sign": {"agree": 2, "disagree": 0}, "on_each_pair's_order": {"agree": 1, "disagree": 0}, "mean_difference": -0.32, "mean_absolute_difference_as_percent_of_the_mean_size": 29.2, "mean_absolute_difference_in_changes_between_members_as_percent_of_their_mean_size": 8.1}, "rev-vdW-DF2 against r²SCAN+rVV10": {"on_each_member's_sign": {"agree": 2, "disagree": 0}, "on_each_pair's_order": {"agree": 1, "disagree": 0}, "mean_difference": 0.165, "mean_absolute_difference_as_percent_of_the_mean_size": 21.5, "mean_absolute_difference_in_changes_between_members_as_percent_of_their_mean_size": 23.9}, "RPBE against r²SCAN+rVV10": {"on_each_member's_sign": {"agree": 0, "disagree": 1, "too_close_to_tell": 1}, "on_each_pair's_order": {"agree": 1, "disagree": 0}, "mean_difference": 1.5, "mean_absolute_difference_as_percent_of_the_mean_size": 137.0, "mean_absolute_difference_in_changes_between_members_as_percent_of_their_mean_size": 59.9}}}]}